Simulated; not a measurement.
{"formula": "CsLiSO4", "space_group": "Pnma", "property": "the elastic constants, and the bulk, shear and Young's moduli", "method": {"name": "small strains, starting from the crystal as relaxed in r²SCAN+D3", "program": "our DFT code", "run_in": "r²SCAN+D3", "as_run": ["Our DFT code strained the relaxed crystal, in r²SCAN+D3."], "in_general": "The cell is strained slightly along each independent direction, its atoms are relaxed, and the elastic constants are read from the stresses, in the ground state's own method and magnetic order. The moduli are Hill's means for a dense polycrystal at 0 K. They say how a perfect crystal gives at first, and nothing of when it yields or breaks. Our DFT code, VASP or ABINIT gives the forces and stresses, and our own scripts fit the constants to them. Outside our DFT code they also relax the atoms, and they correct VASP's stress for its cutoff."}, "notes": ["Our DFT code strained the relaxed crystal, in r²SCAN+D3."], "caution": "Some of these results are doubtful; see the notes after them.", "values": {"bulk_modulus_in_GPa": null, "shear_modulus_in_GPa": null, "Young's_modulus_in_GPa": null}, "structure": {"cell": {"a": 8.53, "b": 5.426, "c": 9.537}, "sites": [["Cs", "4c", 0.0028, 0.25, 0.2209], ["Li", "4c", 0.3183, 0.25, 0.9177], ["S", "4c", 0.2112, 0.25, 0.5792], ["O", "4c", 0.0388, 0.25, 0.5751], ["O", "4c", 0.2655, 0.25, 0.7261], ["O", "8d", 0.2272, 0.528, 0.0073]], "relaxed_in": "r²SCAN+D3", "starting_structure": "a measured one from the Crystallography Open Database"}, "notes_on_the_results": {"notes": ["Stiffness: a strain of about 1% moves atoms by up to 0.26 Å, too far for the stresses to be taken as linear in it, so there are no reliable elastic constants. The crystal is very soft along that motion, or unstable. Atoms of the site O2 move furthest, one of them roughly along b, under the strain ε₁ = +1%, ε₄ = +1.5% (x along a and y in the plane of a and b).", "A linear fit to the stresses all the same gives, in GPa, C₁₁ = 29.1, C₁₂ = 17.2, C₁₃ = 25.0, C₂₂ = 73.2, C₂₃ = 31.7, C₃₃ = 79.2, C₄₄ = 12.5, C₅₅ = 17.1, C₆₆ = 12.4 (atoms relaxed under strains of about 1%, x along a and y in the plane of a and b). Hill's mean of those gives a bulk modulus of 31.8 GPa and a shear modulus of 14.6 GPa. These numbers may be far off, and don't count as results."]}, "run_times": {"this_calculation": ["Our DFT code, r²SCAN+D3 relaxation in a fixed cell for the elastic constants, 6 runs (28 atoms, 54 k-points): from 65 s (8 steps) to 3.5 min (18 steps) on 16 vCPUs, summing to 12 min."]}}